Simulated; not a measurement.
{"formula": "Hg2PBrCl", "space_group": "C2/m", "property": "point defect", "of": {"defect": "Br vacancy"}, "method": {"name": "DD-RSH-CAM supercell at one k-point, with the atoms held where r²SCAN+rVV10 left them after a search in PBEsol, and corrected for its size", "program": "VASP 6.6.1, with our DFT code for the band gap and the permittivities, and pydefect 0.10.1 for the correction", "known_error": "Seven anion vacancies' levels were 0.2 eV from measured ones on average."}, "notes": ["Charges from +3 to −1 were calculated, in a supercell of 50 atoms whose images lie 11.2 Å apart. There, at one mean-value k-point, away from Γ, VASP relaxed 13 defect structures with PBEsol, and then, with r²SCAN+rVV10, the best at each charge that the defect held. A relaxation stops, often at its first step in the second functional, once it is predicted to gain under 4 meV more in the first or 8 meV in the second, and that gain is counted. One that runs out of steps may have up to 50 meV left. The size correction (after Kumagai and Oba) uses a static permittivity of 17 to 27 by axis.", "Only the nearest neighbours are listed, so longer bonds may be left out.", "The remaining notes are on the crystal's structure and ground state.", "The gap in r²SCAN+rVV10 is typically 20 to 30% too narrow, by our tests."], "values": {"host_band_gap_eV": 2.53, "stable_charges": [1, -1], "transition_levels": [{"charges": "+1/-1", "above_valence_band_eV": 2.26, "below_conduction_band_eV": 0.27}]}, "structure": {"cell": {"a": 8.857, "b": 8.064, "c": 7.735, "beta": 117.53}, "sites": [["Hg", "4e", 0.25, 0.25, 0], ["Hg", "4i", 0.2227, 0, 0.4266], ["P", "4i", 0.139, 0, 0.081], ["Br", "4h", 0, 0.2293, 0.5], ["Cl", "4i", 0.391, 0, 0.7826]], "relaxed_in": "r²SCAN+rVV10", "starting_structure": "a calculated one, made by putting other elements into a structure from the Materials Project or the Crystallography Open Database and relaxing it with the learned potential PET-OMat"}, "ground_state": {"method": "r²SCAN+rVV10", "program": "our DFT code", "energy_above_hull_meV_per_atom": 0, "magnetic_order": "none"}, "notes_on_the_results": {"notes": ["VASP then ran DD-RSH-CAM on two of the defect's structures and on the perfect cell, with the atoms held. Those are the states that were stable in r²SCAN or might become so, and the hybrid hasn't tested any other charge. The valence-band top is the perfect cell's highest level, moved by r²SCAN's step from its k-point to the true top, and the gap of 2.5 eV is DD-RSH-CAM's by our DFT code. These values leave out spin–orbit coupling, which narrows the ground state's gap by 0.04 eV. DD-RSH-CAM's share of exact exchange falls from 100% at short range to 14% at long range, which is the inverse of the crystal's electronic permittivity, and is half way between at 0.4 Å.", "As the Fermi level rises through the gap, the defect's charge goes from +1 to −1. (+1/−1) lies 2.26 eV above the valence-band top and 0.27 eV below the conduction-band bottom. It takes more than one electron at once (negative U), and there the charge 0 lies 0.26 eV higher by a hydrogen-like estimate.", "Counting from the valence-band top, the study from r²SCAN+rVV10's energies, in HSE06's gap of 2.1 eV, has (+1/−1) at 1.77 eV. That puts (+1/−1) 0.36 eV below HSE06's conduction-band bottom.", "At a charge of +1, one Cl atom nearby moves 1.3 Å towards the site, and then has 2 Hg at 2.49 to 3.03 Å, while one other Cl atom moves 0.7 Å towards the site. At a charge of −1, one Hg atom nearby moves 1.9 Å towards the site, and then has 2 Cl at 2.86 to 3.47 Å, 2 Hg at 2.96 to 3.17 Å, 1 Br at 3.15 Å and 1 P at 3.23 Å."]}, "run_times": {"this_property": ["Our DFT code, r²SCAN DFPT permittivity and Born charges with their ground state (10 atoms, 60 k-points, further k-points of its own for the field's response): 32 s on 16 vCPUs (Intel Xeon).", "Our DFT code, RPA@r²SCAN dielectric matrix at one q-point with its ground state (10 atoms, 2 k-points, 1,022 empty bands, 150 eV screening cutoff): 19 s on 16 vCPUs (Intel Xeon).", "Our DFT code, DD-RSH-CAM single point (10 atoms, 45 k-points): 1.7 min on 16 vCPUs (Intel Xeon).", "Our DFT code, DD-RSH-CAM's screened stand-in single point with band energies (10 atoms, 45 k-points, bands at 6 k-points): 2.6 min on 16 vCPUs (Intel Xeon).", "Our DFT code, r²SCAN single point, 2 runs (10 atoms): 13 s (45 k-points) and 25 s (175 k-points) on 4 vCPUs (Intel Xeon).", "Our DFT code, r²SCAN single point with band energies (10 atoms, 45 k-points, bands at 104 k-points): 10 s on 16 vCPUs (Intel Xeon).", "Our DFT code, r²SCAN single point with band energies, 3 runs (10 atoms): from 11 s (45 k-points, bands at 11 k-points) to 18 s (45 k-points, bands at 31 k-points) on 4 vCPUs (Intel Xeon), summing to 44 s.", "Our DFT code, HSE06 single point with band energies (10 atoms, 45 k-points, bands at 6 k-points): 82 s on 16 vCPUs (Intel Xeon).", "Our DFT code, r²SCAN DFPT Γ-point phonons, permittivity and Born charges with their ground state (10 atoms, 60 k-points, further k-points of its own for the field's response): 1.7 min on 16 vCPUs (Intel Xeon).", "Our DFT code, r²SCAN DFPT Γ-point phonons with their ground state (10 atoms, 245 k-points): 94 s on 16 vCPUs (Intel Xeon).", "pydefect, finite-size charge corrections, 17 runs: 2 to 3 s each on 4 vCPUs, summing to 36 s.", "Its runs, timed or not, include those on the perfect crystal, and the semilocal search for the defect's structures."]}}